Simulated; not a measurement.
{"formula": "Ba3Au2As4", "space_group": "C2/m", "property": "optical response and colour of a metal", "method": {"name": "r²SCAN+rVV10", "program": "dft", "known_error": "In our tests on 21 metals, its reflectance near 633 nm missed the measured one by 4 percentage points in the median, but by 19 to 28 in copper, TiN and AuAl₂, and in an earlier test by 38 in VN."}, "notes": ["The spectrum is that of independent particles, without local fields or spin–orbit coupling. The free electrons' damping isn't calculated, but taken as 0.1 eV. The transitions between bands are smeared by 0.1 eV, and their lifetimes, which would smooth peaks and dips, are left out.", "A reflectance is a flat surface's at normal incidence, and the colour is that of its mirror reflection in daylight. They and ε are means over polarisations. The film is free-standing and has that mean ε, and the sunlight is AM1.5G. The sphere is far smaller than the wavelength, and a value for a range is a mean over photon energy.", "r²SCAN+rVV10 puts the filled d bands of Au too high, so any transitions from them begin too low, in a true metal by some tenths of an eV.", "The lowest plasmon is taken as the first energy at which ε₁ rises through zero with an ε₂ under 2, or under 5 if that zero is sharp. The strongest peak of energy loss can lie far higher. Over 8 eV ε₁ often grazes zero, so the plasmon can be many eV wide, and another zero could have counted. Its energy hasn't been tested against measurement."], "values": {"unscreened_plasma_energy_of_free_electrons_eV": 1.7, "least_unscreened_plasma_energy_over_polarisations_eV": 0.48, "polarisation_of_plasmon_and_onset": "in the direction in which the crystal conducts best", "lowest_plasmon_eV": 11.64, "interband_onset_eV": null, "reflectance_percent": {"450 nm": 39, "550 nm": 38, "633 nm": 37, "650 nm": 38}, "permittivity_at_633_nm": {"ε1": 7.3, "ε2": 9.8}, "interband_ε2": {"0.5 eV": 44, "0.75 eV": 23, "1 eV": 10, "1.25 eV": 6.3, "1.5 eV": 8.4, "2 eV": 9.6, "3 eV": 12, "5 eV": 6.4}, "colour_CIELAB": {"L*": 68, "a*": -2, "b*": -1, "C*": 2}, "sunlight_absorbed_by_an_opaque_piece_percent": 59, "daylight_through_a_10_nm_film_percent": 38, "width_of_hyperbolic_range_eV": 0.0, "absorption_of_a_small_sphere_in_water_um2_per_um3": {"400 to 700 nm": 14, "700 to 1350 nm": 6.3}, "mean_interband_ε2_from_800_to_2500_nm": 16}, "structure": {"cell": {"a": 12.209, "b": 4.489, "c": 9.324, "beta": 102.04}, "sites": [["Ba", "2a", 0, 0, 0], ["Ba", "4i", 0.3551, 0, 0.3447], ["Au", "4i", 0.3675, 0, 0.7301], ["As", "4i", 0.0802, 0, 0.3645], ["As", "4i", 0.2888, 0, 0.9672]], "relaxed_in": "r²SCAN+rVV10", "starting_structure": "a calculated one from the Alexandria database"}, "ground_state": {"method": "r²SCAN+rVV10", "program": "dft", "energy_above_hull_meV_per_atom": 47, "magnetic_order": "none"}, "notes_on_the_results": {"notes": ["The free electrons' plasma energy is 1.70 eV (2.2 along b, 1.9 at 32° from c and 0.5 at 44° from a). The plasmon is given for light polarised in the direction in which the crystal conducts best. That polarisation's ε₁ first rises through zero at 0.24 eV, but with an ε₂ of 135 that is too damped to count as a plasmon. The lowest zero that is sharp, or has little loss, is the plasmon at 11.64 eV.", "Up to 8 eV, the mean ε₂ of the transitions between bands has a local peak of 12 at 2.5 eV. For light polarised in the direction in which the crystal conducts best, the ε₂ of the transitions between bands is already over 1 at 0.3 eV, the lowest energy that is looked at, so no onset is given. A clear window, in which it stays under 1 just above the plasmon, is looked for only where the plasmon lies under 5 eV.", "At 633 nm, depending on the polarisation, the reflectance runs from 33 to 40%, a contrast of 8 points by the unrounded values.", "Between 0.5 and 5 eV, a small sphere of it in water absorbs with its most prominent peak at 1.20 eV, where its cross-section for each volume is 8.4 μm² per μm³ and ε is −2.3 + 9.1i for the polarisation that absorbs most. By 5 eV that cross-section has risen further, to 63. The sphere's plasmon needs ε₁ near −3.5 and a small ε₂.", "From 3.07 eV to 7.04 eV, ε₁ is negative for one polarisation and positive for another, and that is the widest of several such stretches. But to count as hyperbolic it has to be larger in size than ε₂ in both, and no such range is 0.05 eV wide. Within that stretch it comes nearest at 4.36 eV, where ε is −4.3 + 6.8i along b and 4.6 + 5.1i at 29° from a."]}, "run_times": {"this_property": ["r²SCAN+rVV10 single point with independent-particle optics (9 atoms, 240 k-points, 149 bands, k·p interpolation between the k-points): 28 s on 16 vCPUs (AMD EPYC)."]}}